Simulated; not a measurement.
{"formula": "Cs3NaPb4", "space_group": "Cmcm", "property": "refractive index and optical absorption", "method": {"name": "r²SCAN by independent particles, moved to HSE06's gap, without excitons, local fields, phonons or spin–orbit coupling", "program": "dft", "known_error": "In our tests on 54 crystals with direct gaps over 1.2 eV, it missed the refractive index measured below the gap by 3% on average, while Abbe numbers were about a quarter too high, and absorption near the edge was often only half the measured."}, "notes": ["If p, d or f levels of Pb form a band edge, spin–orbit coupling mixes them, which can brighten a weak or forbidden transition, though not one that parity forbids, and can shrink the spread between polarisations.", "Coordinates of k are in the reciprocal axes of the conventional cell."], "caution": "Some of these results are doubtful; see the notes after them.", "values": {"refractive_index_at_long_wavelengths": 3.46, "electronic_permittivity": 11.9, "refractive_index_at_589_nm": 3.76, "refractive_index_at_589_nm_by_polarisation": {"along a": 3.35, "along b": 4.29, "along c": 3.65}, "birefringence_at_long_wavelengths": 0.5, "birefringence_at_589_nm": 0.946, "abbe_number": null, "onset_of_direct_absorption_at_1_per_μm_eV": 1.11, "onset_above_band_gap_eV": 0.22, "onset_of_direct_absorption_at_10_per_μm_eV": 1.24, "direct_absorption_at_589_nm_per_μm": 38, "efficiency_of_an_ideal_solar_cell_0.5_μm_thick_by_direct_absorption_percent": 24.3}, "structure": {"cell": {"a": 7.416, "b": 17.507, "c": 11.175}, "sites": [["Cs", "4c", 0, 0.2373, 0.25], ["Cs", "8f", 0, 0.3885, 0.5548], ["Na", "4a", 0, 0, 0], ["Pb", "8f", 0, 0.1715, 0.6137], ["Pb", "8g", 0.2179, 0.9528, 0.25]], "relaxed_in": "r²SCAN", "starting_structure": "a measured one from the Crystallography Open Database"}, "ground_state": {"method": "r²SCAN", "program": "dft", "energy_above_hull_meV_per_atom": 0, "magnetic_order": "none"}, "notes_on_the_results": {"notes": ["Every transition is moved up by 0.06 eV, which makes the least direct gap 1.10 eV, as in HSE06. The band gap in HSE06 is 0.89 eV, and without phonons nothing is absorbed between the two.", "The transition across r²SCAN's least direct gap, at the zone-boundary point k = (0, 1, 0), is weak: its Kane energy 2|p|²/m is 0.94 eV, as a mean over polarisations (0.00 along a, 2.8 along b and 0.00 along c). The first transition at that point whose mean Kane energy is 1 eV or more lies 0.90 eV higher.", "Some polarisation reaches 1 per μm at 1.10 eV, and at 1.27 eV all of them do, a spread of 0.17 eV. By axis, it is first reached at 1.10 eV along a, 1.11 eV along b and 1.27 eV along c.", "Up to 8 eV, the mean ε₂, smoothed, has a peak of 16 at 2.3 eV.", "Light of 589 nm lies above the direct gap, so the index there is the real part of a complex one, which we haven't tested and which can change fast with the wavelength. The mean index doesn't rise from 656 nm to 486, where it is 3.89 and 3.13, so it has no Abbe number.", "Sunlight (AM1.5G) offers 52.1 mA/cm² above the band gap of 0.89 eV, of which a film 500 nm thick on a mirror, with no reflection at its front, absorbs 44.0 by direct transitions. With only the radiative loss of a perfect absorber with that gap, a film's efficiency would be 24.3%.", "Spin–orbit coupling, which is left out, narrows the least direct gap by 0.11 eV, and may move the onsets by as much.", "The onsets share the error of HSE06's gap. In our tests on 27 semiconductors to which it gave under 1 eV, HSE06 missed the measured gap by 0.2 eV on average.", "The remaining notes are on the crystal's structure and ground state.", "Spin–orbit coupling narrows the gap in r²SCAN little, if at all. In our tests on such compounds of Pb, Bi or Po, that gap was typically 20 to 30% narrower than HSE06's, which may itself be too wide."]}, "run_times": {"this_property": ["HSE06 single point with band energies (16 atoms, 18 k-points, bands at 7 k-points): 53 s on 32 vCPUs (AMD EPYC).", "r²SCAN single point with independent-particle optics, 2 runs (16 atoms, 48 k-points): 67 s (1 k-point for the optics, 30 empty bands) and 31 min (119 empty bands) on 4 vCPUs (AMD EPYC).", "Together these used 2.6 vCPU-hours."]}}